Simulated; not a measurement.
{"formula": "Mg3Pd4Zn4", "space_group": "I4/mmm", "property": "electric field gradients and quadrupole couplings", "method": {"name": "r²SCAN", "program": "dft", "known_error": "In our tests on 74 crystals, 83 quadrupole couplings of various elements lay typically 10% from the measured ones, and within 25% four times in five, though small ones can be far off."}, "caution": "Some of these results are doubtful; see the notes after them.", "values": {"sites": null}, "structure": {"cell": {"a": 3.165, "c": 33.256}, "sites": [["Mg", "2a", 0, 0, 0], ["Mg", "4e", 0, 0, 0.3598], ["Pd", "4e", 0, 0, 0.1869], ["Pd", "4e", 0, 0, 0.4515], ["Zn", "4e", 0, 0, 0.0885], ["Zn", "4e", 0, 0, 0.2714]], "relaxed_in": "r²SCAN", "starting_structure": "a calculated one from the Alexandria database"}, "ground_state": {"method": "r²SCAN", "program": "dft", "energy_above_hull_meV_per_atom": 50, "magnetic_order": "none"}, "notes_on_the_results": {"notes": ["The gradients are for atoms at rest. Vzz is the tensor's principal value of largest size, in 10²¹ V/m², and η its asymmetry. C_Q is the size of eQVzz/h, for ⁶⁷Zn, which has spin 5/2 and Q = +122 mb (Stone, IAEA, INDC(NDS)-0833, 2021). A site's number counts its element's sites in the structure's order. None is given as a value, since a gradient at Zn didn't settle.", "The gradient at Zn1 didn't settle, since its Vzz of about +0.03 changes by 0.17 on a coarser mesh of k-points.", "At Zn2, Vzz = −1.46 along c (along its bonds to Mg and Pd) and η = 0.00, so ⁶⁷Zn has C_Q = 4.31 MHz and its highest NQR line at 1.29 MHz. A coarser mesh of k-points changes it by 6%.", "Vzz at other sites: Mg1 +0.22, Mg2 +0.11, Pd1 −0.32 (with η = 0.95, so of unsure sign), Pd2 +0.31. Vzz at Pd is unsure, since it changes much with the k-points.", "At another element's site that isn't called unsure, a coarser mesh of k-points may change the gradient by up to a quarter, or by 0.04 × 10²¹ V/m² where it is small.", "The remaining notes are on the crystal's structure and ground state.", "The crystal's relaxation began in space group Immm with 11 atoms in the primitive cell, and ended within 0.03 Å of the higher symmetry of space group I4/mmm."]}, "run_times": {"this_property": ["r²SCAN single point with electric field gradients (11 atoms, 1,360 k-points): 24 s on 16 vCPUs (AMD EPYC).", "r²SCAN single point with electric field gradients (11 atoms, 484 k-points): 38 s on 4 vCPUs (AMD EPYC).", "Together these used 8.9 vCPU-minutes."]}}